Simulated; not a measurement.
{"formula": "Pd2Pt6Al", "space_group": "P4_2/mnm", "property": "electric field gradients and quadrupole couplings", "method": {"name": "r²SCAN", "program": "our DFT code", "known_error": "These runs use's own PAW data, which differ from the ground state's."}, "notes": ["The gradients are for atoms at rest. Vzz is the tensor's principal value of largest size. A coupling is the size of eQVzz/h, for the isotope's tabulated quadrupole moment Q (Stone, IAEA, INDC(NDS)-0833, 2021). A site's number counts its element's sites in the structure's order.", "Spin–orbit coupling is left out, which can move the gradients at and beside Pt. In our tests it moved some heavy elements' by next to nothing, and Bi's in Bi₂Se₃ by over half."], "caution": "Some of these results are doubtful; see the notes after them.", "values": {"sites": {"Pd": {"Vzz_1e21_V_per_m2": -1.11, "asymmetry": 0.6, "isotope": "105Pd", "quadrupole_coupling_size_MHz": 17.7, "highest_NQR_line_MHz": 4.99}, "Pt1": {"Vzz_1e21_V_per_m2": -3.4, "asymmetry": 0.07, "Vzz_axis": "at right angles to c"}, "Pt2": {"Vzz_1e21_V_per_m2": 2.16, "asymmetry": 0.53, "Vzz_axis": "at right angles to c"}, "Al": {"Vzz_1e21_V_per_m2": -0.28, "asymmetry": 0.02, "isotope": "27Al", "quadrupole_coupling_size_MHz": 1.01, "highest_NQR_line_MHz": 0.302}}}, "structure": {"cell": {"a": 8.307, "c": 3.89}, "sites": [["Pd", "4f", 0.3365, 0.3365, 0], ["Pt", "4g", 0.3378, 0.6622, 0], ["Pt", "8i", -0.0013, 0.6707, 0], ["Al", "2a", 0, 0, 0]], "relaxed_in": "r²SCAN", "starting_structure": "a guess, made by putting other elements into another crystal's structure, and relaxing or resizing it with learned potentials"}, "ground_state": {"method": "r²SCAN", "program": "our DFT code", "energy_above_hull_meV_per_atom": 2, "magnetic_order": "none"}, "notes_on_the_results": {"notes": ["At Pt1, a coarser mesh of k-points changes the gradient by 6%.", "At Pt2, a coarser mesh of k-points changes the gradient by 16%.", "By Löwdin's projections in our DFT code, Pt1's d orbitals hold 8.97 electrons, and dxy + dx²−y² − (dxz + dyz)/2 − dz² is +0.07, with z along the axis of Vzz; Pt2's d orbitals hold 8.98 electrons, and dxy + dx²−y² − (dxz + dyz)/2 − dz² is +0.03, with z along the axis of Vzz. These counts move charge from anions to cations, so they compare only between sites with like neighbours, and to about 0.03 electron. A positive imbalance makes Vzz more positive, but uneven p orbitals, which aren't counted, often outweigh it.", "The gradient at Pd, Pt1 and Pt2 is what is left of large parts that cancel. In our repeats of gradients over 0.3 × 10²¹ V/m² that passed our other checks, our DFT code's and VASP's sizes differed by over a quarter at 3 of 36 sites of Pd.", "At Pd and Al, a coarser mesh of k-points may change the gradient by up to a quarter, or by 0.04 × 10²¹ V/m² where it is small.", "We haven't compared a gradient at Pt1 and Pt2 with measurement, so the known error doesn't cover it."]}, "run_times": {"this_property": ["Our DFT code, r²SCAN single point with electric field gradients (18 atoms, 704 k-points): 2.4 min on 4 vCPUs (Intel Xeon).", "Our DFT code, r²SCAN single point with electric field gradients on a coarser k-mesh as a check (18 atoms, 350 k-points): 1.7 min on 4 vCPUs (Intel Xeon).", "Our DFT code, r²SCAN single point (18 atoms, 350 k-points): 11 s on 16 vCPUs (AMD EPYC).", "Together these used 19 vCPU-minutes."]}}